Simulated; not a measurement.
{"formula": "ZrSnS3", "space_group": "Pnma", "property": "point defect", "of": {"defect": "Zr on Sn's site"}, "method": {"name": "r²SCAN+rVV10 supercell at one k-point, searched from several starting structures in PBEsol, corrected for its size, and set against HSE06's band edges", "program": "VASP 6.6.1, with our DFT code for the band edges and the permittivity, and pydefect 0.10.1 for the correction"}, "notes": ["Charges from +2 to −2 were calculated, in a supercell of 60 atoms whose images lie 10.0 Å apart. There, at one mean-value k-point, away from Γ, VASP relaxed 20 defect structures with PBEsol, and then, with r²SCAN+rVV10, the best at each charge that the defect held. A relaxation stops, often at its first step in the second functional, once it is predicted to gain under 4 meV more in the first or 8 meV in the second, and that gain is counted. One that runs out of steps may have up to 50 meV left. The size correction (after Kumagai and Oba) uses a static permittivity of 16 to 31 by axis.", "Where Zr has a partly filled d or f shell, its levels are less sure, since r²SCAN misplaces such a shell.", "Only the nearest neighbours are listed, so longer bonds may be left out.", "The remaining notes are on the crystal's structure and ground state.", "The gap in r²SCAN+rVV10 is typically 20 to 30% too narrow, by our tests."], "caution": "Some of these results are doubtful; see the notes after them.", "structure": {"cell": {"a": 9.303, "b": 3.728, "c": 13.83}, "sites": [["Zr", "4c", 0.1622, 0.25, 0.0484], ["Sn", "4c", 0.0445, 0.25, 0.6715], ["S", "4c", 0.0113, 0.25, 0.8921], ["S", "4c", 0.1702, 0.25, 0.4928], ["S", "4c", 0.2719, 0.25, 0.2167]], "relaxed_in": "r²SCAN+rVV10", "starting_structure": "a measured one from the Crystallography Open Database"}, "values": {"host_band_gap_eV": 1.52, "stable_charges": [2, 1, 0], "further_charges_may_be_stable": true, "transition_levels": [{"charges": "+2/+1", "above_valence_band_eV": 1.0, "below_conduction_band_eV": 0.53}, {"charges": "+1/0", "above_valence_band_eV": null, "below_conduction_band_eV": null}], "formation_energy_with_fermi_level_at_valence_band_top_eV": {"+2": -0.41, "+1": 0.59, "0": null}, "formation_energy_with_fermi_level_in_mid_gap_eV": 1.11, "growth_for_these_energies": {"favours_the_defect": "most", "chemical_potentials_from_elements_at_0_K_eV": {"Zr": -3.15, "Sn": 0.0}, "in_equilibrium_with": ["elemental Sn", "solid ZrS₂ from the Materials Project"]}, "opposite_growth": {"chemical_potentials_from_elements_at_0_K_eV": {"Zr": -4.41, "Sn": -0.52}, "in_equilibrium_with": ["solid Sn₂S₃ from the Materials Project"], "adds_to_formation_energy_eV": 0.74}, "unpaired_electrons": {"+2": 0, "+1": 1}, "capture_of_a_carrier": {"charge_before": 1, "captures": "hole", "zero_phonon_line_eV": 1.0, "relaxation_energy_eV": 0.34, "mean_phonon_energy_meV": 30, "huang_rhys_factor": 11.4, "classical_barrier_to_nonradiative_capture_eV": 0.32, "emission_peak_if_radiative_eV": 0.66, "emission_width_at_300_K_eV": 0.33}}, "ground_state": {"method": "r²SCAN+rVV10", "program": "our DFT code", "energy_above_hull_meV_per_atom": 0, "magnetic_order": "none"}, "notes_on_the_results": {"notes": ["Aligned by the mean electrostatic potential, HSE06's valence-band top lies 0.20 eV below r²SCAN+rVV10's, and its conduction-band bottom 0.20 eV above r²SCAN+rVV10's, whose gap is 1.13 eV with the supercell's settings. These values leave out spin–orbit coupling, which hardly changes the ground state's gap. Unless it is said below, a deep level stays put while those edges move, so its depth changes by that edge's shift.", "The level (+1/0) isn't given: a further electron may well be held like the one before it, but this method can't show how deeply. It isn't known whether the defect can turn negative.", "At a charge of +2, it has 5 S at 2.39 to 2.62 Å, where Sn had 4 S at 2.60 to 3.07 Å (of which 1 S is now 4.20 Å away), and lies 1.1 Å off the site, and 2 S atoms have moved 0.8 Å towards the defect's site. At a charge of +1, with one unpaired electron and 70% of the atoms' spin on three Zr, it has 5 S at 2.40 to 2.60 Å, where Sn had 4 S at 2.60 to 3.07 Å (of which 1 S is now 4.25 Å away), and lies 1.2 Å off the site, and 2 S atoms have moved 0.8 Å towards the defect's site.", "At a charge of +1 the defect can capture a hole from the valence-band top, which frees 1.00 eV. The atoms then move, by 3.0 amu^½ Å in mass-weighted distance, and give 0.34 eV to phonons, so the emission peaks at 0.66 eV. Of that relaxation, 0.12 eV is the correction for the cell's size, mostly for the ions' polarisation beyond it. The motion and its forces are only those within the cell. By the forces that set off that motion, the phonons' mean energy is 30 meV, and so the Huang–Rhys factor is 11. That makes the band 0.24 eV wide at half its height in the cold, and 0.33 eV at 300 K. The two states' parabolas cross 0.32 eV up, which is the classical barrier to capture without light. Any error in HSE06's gap passes into these energies. Stiff modes rule the phonons' mean energy, so the Huang–Rhys factor is a lower bound. In our tests in GaN, this method's emission peaks were 0.15 to 0.9 eV too low.", "These further numbers aren't settled. By r²SCAN+rVV10's own states, at +2, +1, 0 and −1, (+1/0) lies 0.05 eV inside the conduction band. A carrier in a wide orbital is counted from its band edge there, and moves with it from r²SCAN to HSE06. The energy of so spread an electron depends on the cell. At its one k-point, the perfect crystal's lowest empty level lies 0.30 eV above the conduction-band bottom.", "These numbers aren't settled, and are only for information. With the Fermi level at the valence-band top, the formation energy came out at 2.09 eV or less at a charge of 0. A bound isn't a run's energy, but that of the next charge with a weakly bound carrier added.", "With the Fermi level at the valence-band top, the formation energy is 3.79 eV at a charge of −1. By these runs that charge is never stable, and in a larger cell the defect may not keep it.", "With the Fermi level less than 0.21 eV above the valence-band top its energy is below zero, so it would form until it had pushed the Fermi level back."], "on_the_method": {"known_error": "This sort of defect wasn't checked systematically, but donors' levels deeper than 0.1 eV were 0.4 eV from measured ones on average, and anion vacancies' 0.6 eV; formation energies were 0.5 eV off for Schottky and Frenkel pairs, nearly all in halides, and a like calculation of neutral oxygen vacancies was 0.8 eV off."}}, "run_times": {"this_property": ["Our DFT code, r²SCAN single point, 2 runs (20 atoms): 8 s (20 k-points) and 48 s (84 k-points) on 4 vCPUs.", "Our DFT code, r²SCAN single point with band energies (20 atoms, 20 k-points, bands at 93 k-points): 15 s on 16 vCPUs (AMD EPYC).", "Our DFT code, r²SCAN single point with band energies (20 atoms, 20 k-points, bands at 14 k-points): 28 s on 4 vCPUs (Intel Xeon).", "Our DFT code, HSE06 single point with band energies (20 atoms, 32 k-points, bands at 3 k-points): 2.9 min on 32 vCPUs (AMD EPYC).", "Our DFT code, r²SCAN single point with band energies (20 atoms, 48 k-points, bands at 4 k-points): 16 s on 4 vCPUs (AMD EPYC).", "Our DFT code, r²SCAN DFPT Γ-point phonons, permittivity and Born charges with their ground state (20 atoms, 60 k-points, further k-points of its own for the field's response): 2.4 min on 16 vCPUs (AMD EPYC).", "pydefect, finite-size charge corrections, 22 runs: 2 to 3 s each on 4 vCPUs (AMD EPYC), summing to 56 s.", "Its runs, timed or not, include those on the perfect crystal, and any on an element, but not those behind its hull of competing phases."]}}